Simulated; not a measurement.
{"formula": "FeSn2(CN)6", "space_group": "P-3", "property": "large polarons", "method": {"name": "r²SCAN+rVV10, by Fröhlich's model and Feynman's solution of it, from the band masses, the Born charges and the vibrations at Γ, with the response to a field in r²SCAN", "program": "dft", "known_error": "In our tests on six simple semiconductors and halides, the electrons' coupling lay within 20% of the value that follows from measurements in five (listed by Devreese, arXiv:cond-mat/0004497) and was half of it in CuCl (whose measured phonon we took from memory), and holes, edges of d or f bands and compounds of Pb, Bi or Po weren't tested."}, "notes": ["Spin–orbit coupling is left out. Where an edge is made of the levels of Sn, other than s levels, it can change that carrier's mass severalfold, and the other values change with the mass.", "Masses are in electron masses, at the polar phonons' energy from each band edge, and α is the Fröhlich coupling. The model leaves out short-range forces, which can trap a carrier whatever its α.", "Here k is in the reciprocal vectors of the cell that is given.", "The remaining notes are on the crystal's structure and ground state.", "The gap in r²SCAN+rVV10 is typically 20 to 30% too narrow, by our tests."], "values": {"electron_frohlich_coupling": 4.23, "electron_polaron_binding_meV": 149, "electron_polaron_mass_m_e": 6.2, "hole_frohlich_coupling": 4.59, "hole_polaron_binding_meV": 162, "hole_polaron_mass_m_e": 8.5, "mean_longitudinal_polar_phonon_meV": 33}, "structure": {"cell": {"a": 7.132, "c": 5.217}, "sites": [["Fe", "1a", 0, 0, 0], ["Sn", "2d", "1/3", "2/3", 0.4143], ["C", "6g", 0.0775, 0.2459, 0.8002], ["N", "6g", 0.1217, 0.4038, 0.6859]], "relaxed_in": "r²SCAN+rVV10", "starting_structure": "a calculated one from the Materials Project"}, "ground_state": {"method": "r²SCAN+rVV10", "program": "dft", "energy_above_hull_meV_per_atom": 249, "magnetic_order": "none"}, "notes_on_the_results": {"notes": ["ε∞ is 3.97 and ε₀ is 8.44, and 1/ε∞ − 1/ε₀, as a mean over directions, is 0.132. The longitudinal polar modes that screen most lie between 17 and 79 meV. One mean stands for them only roughly.", "Electrons, at M: the conductivity mass is 2.0, and α uses ⟨√m⟩² = 2.2. Summed over the polar modes, α is 4.23, and with a mean phonon of 33 meV the length √(ħ/2mω) is 7.2 Å. The polaron is bound by 149 meV, and its mass is 6.2. With the band's anisotropy, the coupling adds to the polaron's mass, to first order, as α = 4.76 would in a round band. By direction and band, the masses run from about 1.1 to 4.0 or more, so one mass stands for them only roughly.", "Holes, at A: the conductivity mass is 2.5, and α uses ⟨√m⟩² = 2.5. Summed over the polar modes, α is 4.59, and with a mean phonon of 33 meV the length √(ħ/2mω) is 6.8 Å. The polaron is bound by 162 meV, and its mass is 8.5. Another valley at a point near k = (0.63, −0.28, 0.22), 0.09 eV further from the gap, is left out.", "Each band within 0.12 eV of an edge is calculated out to 0.4 Å⁻¹ from it, and interpolated smoothly between the calculated directions. The conductivity mass is from the carriers' mean squared speed in those bands, by Boltzmann's weights. Their kT is set to two fifths of the phonons' energy, so that a parabolic band's current would be carried at that energy.", "For the coupling and the range of masses, a band is taken as a parabola in each direction, which understates α and the polaron's mass where it flattens further out. Where it doesn't reach the phonons' energy, the parabola is fitted where it comes nearest to that, and is rough. In the coupling, a split-off band counts by its Boltzmann factor at 300 K, or is left out if it's over 0.04 eV away and flat in some direction. A polaron's mass is the conductivity mass times the factor that Feynman's whole solution gives for the ellipsoid that best fits its band."]}, "run_times": {"this_property": ["r²SCAN+rVV10 finite-difference Γ-point phonons with their ground state (15 atoms, 48 k-points): 46 s on 16 vCPUs (AMD EPYC).", "r²SCAN DFPT permittivity and Born charges with their ground state (15 atoms, 48 k-points, further k-points of its own for the field's response): 25 s on 4 vCPUs (Intel Xeon 6975P-C).", "r²SCAN+rVV10 single point with band energies, 4 runs (15 atoms, 48 k-points): from 6 s (bands at 38 k-points) to 11 s (bands at 189 k-points) on 16 vCPUs (AMD EPYC), summing to 32 s.", "r²SCAN+rVV10 single point with band energies (15 atoms, 48 k-points, bands at 20 k-points): 10 s on 4 vCPUs (AMD EPYC).", "Together these used 23 vCPU-minutes."]}}